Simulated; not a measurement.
{"formula": "NbPd4Al5", "space_group": "P4/mmm", "property": "orbital make-up of the electronic states", "method": {"name": "r²SCAN, with Löwdin's projections of the states", "program": "our DFT code", "known_error": "In our tests on 61 crystals, our DFT code and VASP agreed within 0.05 eV on a centre and 1 point on a share nine times in ten, but another choice of orbitals often changes a share by 10 to 60% of itself, and typically moves a centre by 0.1 eV, or by 0.3 for an early metal's d and 0.7 for a metal's p."}, "notes": ["Our DFT code projects the states on free atoms' orbitals, made orthogonal by Löwdin's method, and our own script averages over energy, so counts and shares are approximate.", "A shell's centre is the mean energy of the middle 80% of its filled states, over all its element's atoms, and its marks are the means around their 10% and 90% points. Its count includes its share of the bonds, so a formally empty shell has one too.", "Energies are from the Fermi level, and states are counted down to −12 eV, or −17 for Nb 4d and Al 3p. A shell may have gaps between its marks, so its centre is a mean and needn't be a level. Weight in a distant band can pull a mark far out, and the centre too.", "Densities of states are of both spins, and are converged to about 5%, except beside narrow peaks and in dips. Those at the Fermi level are averaged over about 0.1 eV, so beside a steep edge they take in its tail.", "The rest of the states lies in shells that aren't named, such as most elements' outer s, or in no orbital, as between the atoms. Most metals' empty p shells aren't projected on, so their neighbours' counts and shares take in part of that weight."], "values": {"filled_shells": {"Nb 4d": {"electrons_per_atom": 4.4, "centre_eV": -2.26, "lower_mark_eV": -5.0, "upper_mark_eV": -0.6}, "Pd 4d": {"electrons_per_atom": 9.4, "centre_eV": -4.23, "lower_mark_eV": -6.2, "upper_mark_eV": -2.4}, "Al 3p": {"electrons_per_atom": 2.2, "centre_eV": -4.18, "lower_mark_eV": -7.9, "upper_mark_eV": -0.8}}, "states_at_the_fermi_level_per_eV_per_atom": 0.33, "mean_states_per_eV_per_atom_in_ranges_from_the_fermi_level": {"−1.5 to 0 eV": 0.39, "−0.3 to 0 eV": 0.29, "0 to 0.3 eV": 0.35, "0 to 1.5 eV": 0.36}, "shares_at_the_fermi_level_percent": {"Al 3p": 39, "Nb 4d": 24, "Pd 4d": 24, "the rest": 13}, "states_at_the_fermi_level_per_eV_per_atom_of_its_element": {"Nb 4d": 0.79, "Pd 4d": 0.19, "Al 3p": 0.25}}, "structure": {"cell": {"a": 2.998, "c": 16.336}, "sites": [["Nb", "1a", 0, 0, 0], ["Pd", "2g", 0, 0, 0.2119], ["Pd", "2g", 0, 0, 0.4043], ["Al", "1d", 0.5, 0.5, 0.5], ["Al", "2h", 0.5, 0.5, 0.1181], ["Al", "2h", 0.5, 0.5, 0.3081]], "relaxed_in": "r²SCAN", "starting_structure": "a calculated one from the Alexandria database"}, "ground_state": {"method": "r²SCAN", "program": "our DFT code", "energy_above_hull_meV_per_atom": 55, "magnetic_order": "none"}, "notes_on_the_results": {"notes": ["Within 1.5 eV of the Fermi level the density of states, per eV and atom and averaged over about 0.1 eV, is highest (0.57) at +1.05 eV. Within 1.5 eV of the Fermi level it is lowest (0.23) at +0.60 eV."]}, "run_times": {"this_property": ["Our DFT code, r²SCAN single point with density of states (10 atoms, 432 k-points, 1,936-point k-mesh for the density of states): 14 s on 16 vCPUs (AMD EPYC)."]}}